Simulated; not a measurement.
{"step": "Ru(acac)2(CO)2* → Ru(CH3C(O)CC(CH3)O)(acac)(CO)2* + H*", "covered_by": "Al*, 24 in the cell, or 14.9 a nm²", "abbreviations": {"acac": "acetylacetonate, C5H7O2"}, "face": "RuAl(100)", "about": "Part of a network of reactions for the thermal atomic layer deposition of RuAl on itself. The slab was cut from the crystal at rev-vdW-DF2's lattice (a = 2.993 Å), and is 8.8 Å thick, with its lowest 57% of atoms held and Al outermost. In rev-vdW-DF2 it had the lowest surface energy of 8 endings of 5 low-index faces that aren't polar, each in its smallest cell, at chemical potentials midway between those of the film's equilibria with its two neighbouring solids. In rev-vdW-DF2's tests of this slab with Cl, CO and an adatom, a finer k-mesh than the energies' moved an energy of adsorption by up to 0.02 eV (0.9%), a wider cell (where the site was the same) by 0.02 eV (0.9%), and more held layers by 0.02 eV (1.2%), where the percentages are of those energies' mean size.", "method": "Plane-wave PAW DFT in our DFT code. rev-vdW-DF2 made the structures and vibrations, from starts that learned potentials proposed, and r²SCAN+rVV10, optB88-vdW and RPBE are single points on those structures. optB88-vdW is close kin to rev-vdW-DF2, so their agreement shows little. RPBE has no dispersion, so it binds large fragments too weakly, to the slab and to each other. A star marks what is adsorbed. Energies are electronic, with no zero-point energy unless they say so. PET-MAD ran with D3 dispersion. The slab is Al72Ru54, with its lowest 72 atoms held, in a cell of 1.61 nm² by 32.5 Å, with a dipole correction. Its k-mesh is 2×2 shifted for structures and 3×3 for energies, which are extrapolated from a Gaussian smearing of 0.2 eV. Each energy had a search for lower electronic states. rev-vdW-DF2's also tested for a magnet, and the other methods have spin only where it found one. In a bond or a structure the slab's atoms are marked (s) and the layer's (l), and z is from the slab's highest atom under the layer alone. Atoms count as bonded within 1.22 times the sum of their covalent radii plus 0.1 Å, and hollows of different stacking aren't told apart. Wavenumbers are with the slab held still, so by the reduced mass the stretch of a bond to one of its atoms is too low, by up to about half where that atom is much the lighter. The layer is held still too, so the stretch of a heavy atom's bond to one of its light atoms can be several times too low. The layer serves as the surface. Its atoms stay near their places in the lowest arrangement found in which all touch the slab, and none of the slab's moves by over about 1.8 Å. Each energy is taken against that layer alone. Whatever the equation names is added to the whole layer. Whether such a layer would form, or last at a process's temperature, isn't tested here. Each reactant and product is at its lowest found, in a cell of its own with the whole layer. But Ru(acac)2(CO)2* was sought by landing the free molecule, so a lower form may lie behind a barrier. A path may pass through such a form, and the values still count from the given one.", "the_layer_alone_in_rev-vdW-DF2": {"copies_by_their_bonds": {"Al to 4 Al and 1 Ru": 12, "Al to 4 Al": 6, "no bond to the slab": 6}, "contacts_of_bonding_length_between_copies": {"Al–Al": 60}}, "search": "The learned potential PET-MAD began 18 scans and 40 guesses with the bonds half made, and refined the lowest. DFT tried 3 of its lowest paths, and a lower one may exist. Moves between sites are taken to be faster than the step.", "known_errors": ["Against 15 barriers of small molecules on Ru, Rh, Ir and NiAl, derived from measurements (three are those of functionals that match molecular beams, one of them RPBE), the mean absolute error was 0.41 eV (46% of the mean size) in rev-vdW-DF2, 0.50 (55%) in r²SCAN+rVV10, 0.35 (39%) in optB88-vdW and 0.16 (18%) in RPBE. On average rev-vdW-DF2 put the 7 from the gas 0.56 eV (77%) too low, the 5 splittings on the surface 0.29 eV (31%) too low and the 3 recombinations 0.28 eV (22%) too high. In rev-vdW-DF2, 29 differences between them of over 0.2 eV (0.87 on average) were 58% off, and 86% had the right sign. So rev-vdW-DF2 missed our pass mark (0.2 eV and 25%, with differences under 50% off and 85% right in sign). RPBE met it. Trends between faces are barely tested. No measured case had a halogen, a precursor or a large ligand, or was on Mo or a silicide.", "In all 26 whole reactions that were checked against tabulated enthalpies (of metal halides, carbonyls and RuO₄), all four methods put the way from the gaseous precursor to the film too far uphill, by a mean 1.6 to 1.9 eV a molecule (47% to 57% of the mean size). Their spread doesn't show this error, and how it's shared among the steps is unknown.", "That check is of clean faces. Among spectators only two values were checked, water's binding among O on Ru and CO's barrier to burning among O on Rh (with 0.44 of a layer, against the measured 0.5), and the mean absolute error was 0.18 eV (20% of the mean size) in rev-vdW-DF2, 0.33 (37%) in r²SCAN+rVV10, 0.18 (21%) in optB88-vdW and 0.27 (30%) in RPBE. These are too few for a pass.", "A lower arrangement may exist. A fragment that is no step's reactant has seldom had such a start.", "Of 161 random states and tops on covered faces, a search twice as long from another seed found one lower by over 0.1 eV for 29 (18%), by 1.12 eV at most, and only a higher one for 25. It found one for 1 of the 2 that had none.", "In 14 random cases with no spin in the narrower cells, VASP's r²SCAN+rVV10 gave the saddles' heights over their two ends within 0.008 eV of this program's on average (1.0% of their mean size), and 0.04 eV at worst."], "outcome": "The top is a saddle that was converged on DFT's forces, with a negative curvature along its mode. DFT relaxations from its two sides gave the structures before and after it. Those could stop at 0.05 eV/Å, so either may be a shelf and no true minimum.", "top_above_the_reactants_eV": {"covered": {"rev-vdW-DF2": 1.57, "r²SCAN+rVV10": 1.49, "optB88-vdW": 1.67, "RPBE": 1.68, "range": "0.19 eV, 12% of their mean size (0.18 eV without RPBE)"}, "clean": {"rev-vdW-DF2": 1.28, "r²SCAN+rVV10": 1.38, "optB88-vdW": 1.5, "RPBE": 1.65}}, "top_above_the_free_molecule_eV": {"covered": {"rev-vdW-DF2": 0.07, "r²SCAN+rVV10": -0.17, "optB88-vdW": -0.12, "RPBE": 2.2, "range": "2.37 eV, 370% of their mean size (0.24 eV without RPBE)", "signs": "differ"}, "clean": {"rev-vdW-DF2": -3.23, "r²SCAN+rVV10": -3.08, "optB88-vdW": -3.36, "RPBE": -0.55}}, "rise_of_the_top_from_the_clean_face_eV": {"rev-vdW-DF2": 3.3, "r²SCAN+rVV10": 2.91, "optB88-vdW": 3.24, "RPBE": 2.75, "range": "0.55 eV, 18% of their mean size (0.39 eV without RPBE)", "signs": "agree"}, "rates": {"about": "By transition-state theory, at kT/h over the highest in free energy of the top and the two sides, with no tunnelling, diffusion or count of equivalent paths. Where two fragments meet, a constant is per site, and is to be multiplied by both coverages. The adsorbate's atoms vibrate harmonically on a rigid slab, with imaginary modes and those under 50 cm⁻¹ raised to that, which understates the entropy of what is loosely bound. They leave out the layer's own vibrations and the entropy of its arrangements. The products apart have no energy here, so no rise to them is counted.", "°C": [200, 300, 400], "forward": {"rev-vdW-DF2_zero_point_change_to_the_top_eV": -0.2, "rev-vdW-DF2_prefactor_over_the_top_at_300_°C_per_s": "3.3e+12", "log10_rate_constant_per_s": {"rev-vdW-DF2": [-2.2, 0.5, 2.3], "r²SCAN+rVV10": [-1.3, 1.1, 2.9], "optB88-vdW": [-3.2, -0.4, 1.6], "RPBE": [-3.4, -0.6, 1.4], "range": [2.1, 1.7, 1.5], "range_without_RPBE": [1.9, 1.5, 1.3]}}, "from_the_gas": {"about": "Of an ideal gas that is trapped at every collision, and then either leaves or takes this step, on 15 sites a nm².", "collisions_per_site_and_s_at_10_Pa": [4300.0, 3900.0, 3600.0], "log10_chance_per_collision": {"rev-vdW-DF2": [-6.2, -6.4, -6.4], "r²SCAN+rVV10": [-3.6, -4.2, -4.6], "optB88-vdW": [-4.2, -4.7, -5.0], "RPBE": [-28.9, -25.1, -22.4], "range": [25.3, 20.9, 17.8], "range_without_RPBE": [2.6, 2.2, 1.8]}}}, "in_rev-vdW-DF2": {"apart": {"Ru(acac)2(CO)2*": "Ru to 2 Al; O to 1 Al (×2); C to 3 Al; O to 2 Al"}, "along_the_path": {"before": {"eV_against_the_top_on_the_structures_mesh": -1.33, "parting_C8–H9_Å": 1.09, "bonded": "C to 1 Al (×2); O to 1 Al"}, "top": {"eV_against_the_top_on_the_structures_mesh": 0.0, "parting_C8–H9_Å": 1.76, "bonded": "C to 1 Al (×2); H to 1 Al; O to 1 Al"}, "after": {"eV_against_the_top_on_the_structures_mesh": -0.78, "parting_C8–H9_Å": 3.69, "bonded": "C to 2 Al; H to 1 Al; C to 1 Al; O to 1 Al"}}, "at_the_top": {"bonds_to_the_slab_Å": {"C8–Al(l)": [1.99], "H9–Al(l)": [1.83], "C24–Al(l)": [2.12], "O29–Al(l)": [1.81]}, "own_bonds_Å": {"C2–C6": 1.51, "Ru1–O7": 2.09, "C6–O7": 1.28, "C6–C8": 1.43, "C8–C10": 1.44, "C10–C11": 1.5, "Ru1–O15": 2.1, "C10–O15": 1.27, "C16–C20": 1.51, "Ru1–O21": 2.04, "C20–O21": 1.32, "C20–C22": 1.38, "C22–C24": 1.47, "C24–C25": 1.52, "Ru1–O29": 2.19, "C24–O29": 1.46, "Ru1–C30": 1.85, "C30–O31": 1.16, "Ru1–C32": 1.86, "C32–O33": 1.16}, "bader_charge_e": -2.32, "bader_charges_e": {"Ru1": 1.33, "C2": -0.0, "C6": 0.75, "O7": -1.08, "C8": -0.67, "C10": 0.79, "C11": -0.01, "O15": -1.11, "C16": 0.03, "C20": 0.65, "O21": -1.05, "C22": -0.13, "C24": -0.08, "C25": 0.02, "O29": -1.27, "C30": 0.98, "O31": -1.1, "C32": 0.95, "O33": -1.11}, "work_function_eV": {"the_layer_alone": 4.27, "with_it": 4.63}, "wavenumbers_cm-1": "992i 21 43 54 58 65 73 83 85 89 94 105 106 130 138 152 155 169 181 203 209 214 237 242 254 270 278 310 353 358 387 412 436 455 476 500 516 521 526 535 565 569 604 621 626 640 666 681 725 771 779 835 890 904 922 957 985 991 993 1007 1008 1011 1014 1038 1183 1188 1208 1321 1329 1335 1345 1347 1348 1377 1395 1404 1411 1414 1417 1424 1426 1429 1473 1511 1960 2029 2912 2917 2925 2928 2975 2980 2983 2985 2994 3025 3027 3030 3041", "structure_Å": "Ru1 0.00 0.00 6.70; C2 -4.13 0.12 5.46; H3 -4.04 1.03 4.84; H4 -4.55 0.43 6.42; H5 -4.81 -0.58 4.96; C6 -2.76 -0.48 5.69; O7 -2.09 0.08 6.63; C8 -2.35 -1.61 4.93; H9 -3.66 -2.70 4.47; C10 -1.13 -2.32 5.19; C11 -1.06 -3.81 5.02; H12 -1.05 -4.26 6.03; H13 -0.12 -4.10 4.53; H14 -1.92 -4.22 4.48; O15 -0.05 -1.78 5.59; C16 4.12 0.98 6.52; H17 4.25 0.65 7.56; H18 4.62 1.95 6.37; H19 4.61 0.23 5.88; C20 2.66 1.05 6.16; O21 2.01 -0.08 6.36; C22 2.10 2.22 5.68; H23 2.71 3.12 5.75; C24 0.84 2.39 4.94; C25 -0.04 3.57 5.33; H26 0.56 4.49 5.40; H27 -0.84 3.74 4.59; H28 -0.51 3.40 6.31; O29 0.04 1.17 4.85; C30 0.07 -1.05 8.21; O31 0.12 -1.71 9.16; C32 0.07 1.46 7.85; O33 0.08 2.29 8.65; Al(l) -2.50 -1.38 2.95; Al(l) -4.70 -3.60 3.27; Al(l) 1.77 2.82 3.09; Al(l) -0.36 0.71 3.14"}}, "notes": ["Ru(acac)2(CO)2* is bound differently on the clean face (O to 1 Al (×4); C to 1 Al), so the two faces' values are of unlike states.", "Ru(acac)2(CO)2* is taken as it lands from the gas, with no full bond from its Ru to the slab. A form with one may be much lower, and may be the one in which it lands on another face.", "In RPBE the reactant lies above the free molecule at this structure, so barriers and rates from that state mean little there."], "doubts": ["Some of these results are doubtful; see the notes after them."], "notes_on_the_results": {"doubts": ["Ru(acac)2(CO)2* had the program's warning on its electronic state: density in vacuum.", "In rev-vdW-DF2 2 of 5 starts of Ru(acac)2(CO)2* didn't stay as they were. The lowest of those became Ru(acac)(CO)2* + acac*, 2.24 eV below the given state, which may be short-lived.", "The layer itself may not last. In rev-vdW-DF2 a structure of it in which a copy rose out of contact with the slab lay 0.27 eV lower, and was set aside."]}, "run_times": ["a search for a fragment's layers with the learned potential PET-MAD (162 atoms): 1,801 s on 16 vCPUs (AMD EPYC).", "anneals by molecular dynamics, and relaxations with a learned potential, and not DFT (150 atoms): 136 s on one shared H100.", "relaxations with a learned potential, and not DFT (150 atoms): 1 s on one shared H100.", "rev-vdW-DF2 relaxation of a slab in our DFT code, 4 runs (150 atoms): 68 to 233 s each on 16 vCPUs (AMD EPYC, Intel Xeon).", "rev-vdW-DF2 single point on a slab in our DFT code, with a search for lower electronic states, 3 runs (150 atoms): 96 to 552 s each on 16 vCPUs (AMD EPYC, Intel Xeon).", "a search for a fragment's poses with the learned potential PET-MAD (183 atoms): 2,831 s on 16 vCPUs (AMD EPYC).", "a search for a step's saddles with the learned potential PET-MAD (183 atoms): 1,658 s on 16 vCPUs (AMD EPYC).", "rev-vdW-DF2 search for a saddle and its ends in our DFT code, with the learned potential PET-MAD choosing the steps (183 atoms): 2,757 s on 16 vCPUs (AMD EPYC).", "r²SCAN+rVV10 single point on a slab in our DFT code, with a search for lower electronic states, 2 runs (150 to 183 atoms): 295 to 370 s each on 16 vCPUs (AMD EPYC).", "optB88-vdW single point on a slab in our DFT code, with a search for lower electronic states, 2 runs (150 to 183 atoms): 244 to 342 s each on 16 vCPUs (Intel Xeon).", "RPBE single point on a slab in our DFT code, with a search for lower electronic states, 2 runs (150 to 183 atoms): 105 to 125 s each on 16 vCPUs (AMD EPYC, Intel Xeon).", "a run of our DFT code that needed more memory (183 atoms): 890 s on 16 vCPUs (Intel Xeon).", "rev-vdW-DF2 single point on a slab in our DFT code, with a search for lower electronic states (183 atoms): 502 s on 32 vCPUs (Intel Xeon).", "rev-vdW-DF2 force constants of an adsorbate by finite differences in our DFT code, 6 runs (183 atoms): 1,129 to 3,350 s each on 16 vCPUs (AMD EPYC, Intel Xeon)."]}